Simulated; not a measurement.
{"formula": "Ag3HfS4", "space_group": "P-43m", "property": "relaxed structure and formation energy", "method": {"name": "r²SCAN+rVV10", "program": "dft", "known_error": "On compounds with a large volume per atom in our tests, it missed measured formation enthalpies by 0.06 eV per atom and volumes by 1.7% on average. Its competing phases and elements may have used any of our builds. Put on one zero, their energies agreed within 0.13 meV per atom in nine of ten, but about one magnetic run in fifty ended in another state."}, "notes": ["A learned potential took the relaxation's first steps, and DFT finished it. No distortion of lower symmetry was looked for, except any that an order of spins or orbitals brings, so the crystal may be unstable against one.", "The values with spin–orbit coupling rest on a further run, with no atom moved. All the others leave it out.", "The hull is built from a list of measured and predicted phases of these elements, in the same method. Most of those were relaxed by a learned potential and then loosely by DFT, which in a few left the potential's cell as it was.", "In our tests the cohesive energies of 22 transition metals missed by 0.4 eV per atom on average, and a compound carries its elements' errors in proportion.", "The states at the Fermi level are averaged over about 0.1 eV.", "The formation energy is relative to fcc Ag, hcp Hf and orthorhombic S₈.", "Our list of phases has no other structure of this formula, so none was compared."], "values": {"formation_energy_eV_per_atom": -0.54, "energy_above_hull_meV_per_atom": 208, "cohesive_energy_eV_per_atom": 4.1, "band_gap_eV": 0.0, "states_at_fermi_level_per_eV_per_atom": 0.7, "unenhanced_sommerfeld_coefficient_mJ_per_K2_per_mol_of_atoms": 1.66, "density_g_per_cm3": 4.74, "volume_Å3_per_atom": 27.6, "magnetic_order": "none", "formation_energy_with_spin_orbit_eV_per_atom": -0.539, "band_gap_with_spin_orbit_eV": 0.0, "states_at_fermi_level_with_spin_orbit_per_eV_per_atom": 0.73, "dimensions_of_bonding": 3, "is_polar": false, "nearest_neighbours_Å": {"Hf–S": 2.4, "Ag–S": 2.55}, "neighbours": {"Ag": "4 S at 2.55 Å and 2 Hf at 3.02 Å [AgS₄ tetrahedron, angles 100 to 114°]", "Hf": "4 S at 2.40 Å and 6 Ag at 3.02 Å [HfS₄ tetrahedron]", "S": "1 Hf at 2.40 Å and 3 Ag at 2.55 Å"}, "lowest_mixture_of_other_formulas": [{"formula": "Ag2S", "space_group": "P2_1/c", "share_of_atoms": 0.375, "formation_energy_eV_per_atom": -0.107, "structure_is_from": "the Materials Project"}, {"formula": "Ag2HfS3", "space_group": "Cmce", "share_of_atoms": 0.375, "formation_energy_eV_per_atom": -0.958, "structure_is_from": "the Materials Project"}, {"formula": "HfS3", "space_group": "P2_1/m", "share_of_atoms": 0.25, "formation_energy_eV_per_atom": -1.393, "structure_is_from": "the Materials Project"}], "energy_above_that_mixture_meV_per_atom": 208}, "structure": {"cell": {"a": 6.044}, "sites": [["Ag", "3c", 0, 0.5, 0.5], ["Hf", "1b", 0.5, 0.5, 0.5], ["S", "4e", 0.2711, 0.2711, 0.2711]], "relaxed_in": "r²SCAN+rVV10", "before_relaxation": {"source": "a guess, made by putting other elements into a known structure and scaling its cell", "space_group": "P-43m", "cell": {"a": 6.033}, "sites": [["Ag", "3c", 0, 0.5, 0.5], ["Hf", "1b", 0.5, 0.5, 0.5], ["S", "4e", 0.2809, 0.2809, 0.2809]]}}, "notes_on_the_results": {"notes": ["Through its 4 S, Ag shares edges with 2 Hf, and corners with 8 Ag (Ag–S–Ag 114°). Through its 4 S, Hf shares edges with 6 Ag.", "No lower state came from starting with parallel or opposed spins. The first, coarse run had moments, which died in the relaxation."]}, "run_times": {"relaxation_and_ground_state": ["The learned potential PET-MAD, first guess at the structure, which DFT may not use (8 atoms): 18 s on 4 vCPUs (AMD EPYC).", "r²SCAN+rVV10 single point, 7 runs (8 atoms): from 10 s (128 k-points, light settings) to 18 s (128 k-points, spin-polarised, light settings) on 4 vCPUs (AMD EPYC), summing to 1.8 min.", "r²SCAN+rVV10 single point, 2 runs (16 atoms, spin-polarised, light settings): 12 s (64 k-points) and 14 s (4×4×4 k-mesh) on 16 vCPUs (AMD EPYC).", "r²SCAN+rVV10 relaxation, 2 runs (8 atoms, 256 k-points, spin-polarised, 5 steps): 14 to 15 s each on 16 vCPUs (AMD EPYC).", "r²SCAN+rVV10 single point with band energies (8 atoms, 256 k-points, bands at 72 k-points): 9 s on 16 vCPUs (AMD EPYC).", "r²SCAN+rVV10 single point with density of states (8 atoms, 5×5×5 k-mesh, 10×10×10 k-mesh for the density of states): 12 s on 4 vCPUs (AMD EPYC).", "r²SCAN+rVV10+SOC single point with density of states (8 atoms, 5×5×5 k-mesh, 10×10×10 k-mesh for the density of states): 18 s on 16 vCPUs (AMD EPYC).", "Together these used 31 vCPU-minutes."]}}